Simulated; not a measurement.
{"formula": "LaScRh2Ga2", "space_group": "P-3m1", "property": "surface energy and work function", "of": {"face": "(1 0 -1 0)", "terminations": ["LaSc, with RhGa at 1.26 Å beneath it as cut", "RhGa, with RhGa at 1.26 Å beneath it as cut"]}, "method": {"name": "r²SCAN on a slab", "program": "dft", "known_error": "In our r²SCAN tests, work functions were 0.2 eV too low on average and up to 0.7 (37 faces of 16 crystals), and five elements' mean surface energies within 21% of measurement; compounds' are untested."}, "notes": ["The surface stress is rough: in our test on one face of a metal, it went from 0.8 to 1.9 N/m with the mesh and the thickness.", "The slab's two sides differ, so its energy and stress are their means, and any pair of numbers is in the order of the terminations.", "The slab is bare and stoichiometric. A learned potential (PET-OMat) chose its cut and starting positions, from which r²SCAN relaxed it, with its middle held. A reconstruction may have been missed, and no other thickness was tried."], "structure": {"cell": {"a": 4.358, "c": 7.19}, "sites": [["La", "1a", 0, 0, 0], ["Sc", "1b", 0, 0, 0.5], ["Rh", "2d", "1/3", "2/3", 0.3588], ["Ga", "2d", "1/3", "2/3", 0.718]], "relaxed_in": "r²SCAN", "starting_structure": "a calculated one from the Alexandria database", "slab": {"atoms": 24, "thickness_A": 15.1, "surface_cell": {"a": 4.36, "b": 7.19, "gamma": 90.0}}}, "values": {"mean_surface_energy_J_per_m2": 1.6, "work_function_eV": [2.77, 4.39], "mean_tensile_surface_stress_averaged_over_directions_N_per_m": 0.9, "outer_atoms_move_out_from_slab_middle_A": [{"La": -0.37, "Sc": -0.1}, {"Rh": -0.23, "Ga": -0.04}]}, "ground_state": {"method": "r²SCAN", "program": "dft", "energy_above_hull_meV_per_atom": 33, "magnetic_order": "none"}, "notes_on_the_results": {"notes": ["The cut breaks 9.6 La–Ga (3.23 Å), 9.6 La–Rh (3.60 Å), 9.6 Sc–Ga (2.96 Å), 9.6 Sc–Rh (2.71 Å) and 6.4 Rh–Ga (2.58 Å) bonds per nm², for the two new faces together.", "Another cut of this face gives 1.6 J/m², as the mean of its two sides.", "Another cut of this face gives 1.65 J/m²."]}, "run_times": {"this_property": ["The learned potential PET-OMat, first guess at the structure, which DFT may not use (6 atoms): 7 s on 4 vCPUs (AMD EPYC).", "The learned potential PET-OMat, screening and relaxations of candidate slabs, 3 runs (at most 112 atoms): from 31 s (1 face) to 3.2 min (13 faces) on 16 vCPUs (AMD EPYC), summing to 4.2 min.", "r²SCAN relaxation in a fixed cell, 6 runs (cell with vacuum): from 11 s (12 atoms, 81 k-points, 5 steps) to 1.8 min (24 atoms, 54 k-points, 5 steps) on 16 vCPUs, summing to 5.8 min.", "r²SCAN single point, 8 runs: from 20 s (12 atoms, 1,040 k-points) to 1.9 min (48 atoms, 56 k-points, cell with vacuum) on 16 vCPUs, summing to 8.1 min.", "r²SCAN single point, 4 runs: from 17 s (6 atoms, 1,690 k-points) to 72 s (6 atoms, 1,950 k-points) on 4 vCPUs (AMD EPYC), summing to 2.7 min.", "Together these used 5.0 vCPU-hours.", "These runs were for 6 cuts of its faces together."]}}